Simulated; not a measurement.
{"material": "amorphous Hf₀.₇Al₀.₃O₁.₃₅N₀.₃₄ on Si", "family": "amorphous insulators on silicon, germanium and other cubic channels", "design": {"channel": "Si", "host": "Hf", "guest": "Al", "share": 0.3, "nitrogen": 0.2}, "what": "one periodic stack of amorphous Hf₀.₇Al₀.₃O₁.₃₅N₀.₃₄ and Si(001), with two interfaces", "formula": "Al13Hf30N17O70Si88", "method": "A stack is periodic, with two abrupt interfaces on Si(001), and has no native oxide, interlayer, hydrogen or fixed charge. The insulator has just enough extra anions to take the electrons of the faces' cut bonds. The insulator was melted and quenched between the faces by the learned potential PET-MAD, with every mass set to 25 u, under restraints that keep the channel whole, its back bonds free of anions, the anions apart and the film unpolarised. Then r²SCAN relaxed it for up to about eight steps at one k-point, with the channel's inner planes held, and lined up the two sides by the potentials at their atoms. The insulator's edges are medians over 6 cells of the glass alone, which PET-MAD quenched and r²SCAN relaxed. They are from PBE0 with 1/ε∞ of exact exchange, in one snapshot of PET-MAD's zero-point and 300 K vibrations. The channel's edges are HSE06's at r²SCAN's lattice, with the valence edge raised as spin–orbit coupling raises r²SCAN's. The code is our DFT code, but for the channel's lattice and spin–orbit shift and the glass's ε∞, which are VASP's.", "check_against_measurements": {"summary": "This method failed its check, against internal photoemission from one group on 12 channels and photoemission from seven groups on silicon. Between channels, a change in the insulator's conduction edge over the channel's valence edge was 0.68 eV off (root mean square), where 0.5 was allowed and predicting no change gives 0.70. A change of insulator was 0.69 eV off for electrons, against 0.64, and 0.87 for holes, against 0.92. Without silica, both were about twice as far off as predicting no change. Against internal photoemission, the conduction edges of insulators other than silica lay 0.5 eV too low on silicon, on average, and 0.5 eV too high on germanium. Barriers for holes were 0.7 eV too high on average, and Al₂O₃'s and HfO₂'s on silicon 0.9 to 2.3 eV too high. Nine of the alloy channels weren't compared, SiGe among them. The channel's gap, which the barrier for electrons subtracts, is unchecked, as are the density, the permittivity and the bonds.", "properties": {}}, "caveats": ["The potential feels no long-range field, and it sets where the ions near the interface end up, and so the interface's dipole. Melting eight pairs again in r²SCAN moved their mean barriers by up to 0.7 eV, and the standard errors leave that out.", "A stack has a gap if r²SCAN gives it over 0.3 eV at its one k-point. The others are averaged in, and the mean is unsound if they are the majority.", "By our own rule, a cell is partly crystallised if its cations' strongest Bragg peak is over half a perfect crystal's. Glassy ones have 0.15 to 0.4 of it, and some lie between.", "The hybrid's gaps of these glasses can miss those of real films by about 2 eV either way. Silica's is 9.9 eV against a measured 8.9 (Afanas'ev and Stesmans, 2000)."], "against_photoemission": "This very pair wasn't compared. In the check's Al₂Hf₂O₇ on Si, the insulator's conduction edge over the channel's valence edge is 0.76 eV below one group's measured value, and the barrier for holes is 1.77 eV above one group's measured value. Nitrogen moves the valence edge, and this design may miss by another amount.", "this_stack": {"electron_barrier_ev": 0.397, "hole_barrier_ev": 3.386, "r2scan_gap_at_one_k_point_ev": 0.888}, "mean_of_all_stacks": {"electron_barrier_ev": 1.181, "hole_barrier_ev": 2.602, "percent_with_a_gap": 80.0}, "partly_crystallised": false, "strongest_bragg_peak_of_the_cations": 0.242, "mean_atom_of_the_channel_faces": {"bonds_to_insulator_anions": 2.0, "bonds_to_insulator_cations": 0.062, "bonds_along_the_face": 0.0, "share_with_under_four_bonds": 0.0}, "largest_force_left_ev_angstrom": 0.113, "quench_ps": 13.8, "structure_from_learned_potential": {"lattice_angstrom": [[10.88, 0.0, 0.0], [0.0, 10.88, 0.0], [0.0, 0.0, 29.936]], "sites_fractional": [["Si", 0.0143, 0.0227, 0.4539], ["Si", 0.2402, 0.2217, 0.4613], ["Si", 0.024, 0.527, 0.4582], ["Si", 0.2425, 0.7213, 0.4564], ["Si", 0.5244, 0.0259, 0.4574], ["Si", 0.7323, 0.2341, 0.4519], ["Si", 0.5234, 0.5354, 0.4583], ["Si", 0.7314, 0.7413, 0.456], ["Si", 0.1331, 0.3756, 0.4153], ["Si", 0.3792, 0.1264, 0.4111], ["Si", 0.1286, 0.8725, 0.4136], ["Si", 0.378, 0.6208, 0.4076], ["Si", 0.627, 0.3864, 0.4114], ["Si", 0.874, 0.1257, 0.4075], ["Si", 0.6259, 0.8799, 0.4096], ["Si", 0.8743, 0.626, 0.412], ["Si", 0.0046, 0.2554, 0.3657], ["Si", 0.2518, 0.9992, 0.3657], ["Si", 0.9998, 0.7523, 0.3658], ["Si", 0.25, 0.4957, 0.3644], ["Si", 0.5006, 0.2563, 0.3655], ["Si", 0.7503, 0.0001, 0.3629], ["Si", 0.5001, 0.7533, 0.364], ["Si", 0.7541, 0.5019, 0.3642], ["Si", 0.125, 0.125, 0.318], ["Si", 0.375, 0.375, 0.318], ["Si", 0.125, 0.625, 0.318], ["Si", 0.375, 0.875, 0.318], ["Si", 0.625, 0.125, 0.318], ["Si", 0.875, 0.375, 0.318], ["Si", 0.625, 0.625, 0.318], ["Si", 0.875, 0.875, 0.318], ["Si", 0.0, 0.0, 0.2726], ["Si", 0.25, 0.25, 0.2726], ["Si", 0.0, 0.5, 0.2726], ["Si", 0.25, 0.75, 0.2726], ["Si", 0.5, 0.0, 0.2726], ["Si", 0.75, 0.25, 0.2726], ["Si", 0.5, 0.5, 0.2726], ["Si", 0.75, 0.75, 0.2726], ["Si", 0.125, 0.375, 0.2271], ["Si", 0.375, 0.125, 0.2271], ["Si", 0.125, 0.875, 0.2271], ["Si", 0.375, 0.625, 0.2271], ["Si", 0.625, 0.375, 0.2271], ["Si", 0.875, 0.125, 0.2271], ["Si", 0.625, 0.875, 0.2271], ["Si", 0.875, 0.625, 0.2271], ["Si", 0.0, 0.25, 0.1817], ["Si", 0.25, 0.0, 0.1817], ["Si", 0.0, 0.75, 0.1817], ["Si", 0.25, 0.5, 0.1817], ["Si", 0.5, 0.25, 0.1817], ["Si", 0.75, 0.0, 0.1817], ["Si", 0.5, 0.75, 0.1817], ["Si", 0.75, 0.5, 0.1817], ["Si", 0.125, 0.125, 0.1363], ["Si", 0.375, 0.375, 0.1363], ["Si", 0.125, 0.625, 0.1363], ["Si", 0.375, 0.875, 0.1363], ["Si", 0.625, 0.125, 0.1363], ["Si", 0.875, 0.375, 0.1363], ["Si", 0.625, 0.625, 0.1363], ["Si", 0.875, 0.875, 0.1363], ["Si", 0.0044, 0.9998, 0.0916], ["Si", 0.2522, 0.2444, 0.0886], ["Si", 0.0031, 0.4994, 0.0904], ["Si", 0.2546, 0.742, 0.0889], ["Si", 0.5, 0.9999, 0.091], ["Si", 0.7462, 0.2503, 0.0901], ["Si", 0.5015, 0.5007, 0.0925], ["Si", 0.7583, 0.7379, 0.0916], ["Si", 0.1191, 0.3679, 0.0453], ["Si", 0.3857, 0.1248, 0.0407], ["Si", 0.1277, 0.8726, 0.0462], ["Si", 0.3787, 0.6062, 0.0423], ["Si", 0.616, 0.3779, 0.0455], ["Si", 0.8802, 0.1267, 0.0475], ["Si", 0.6273, 0.8636, 0.0519], ["Si", 0.8848, 0.6212, 0.0419], ["Si", 0.9752, 0.2668, 0.9971], ["Si", 0.2698, 0.9772, 0.0004], ["Si", 0.986, 0.777, 0.9976], ["Si", 0.2663, 0.4543, 0.998], ["Si", 0.4797, 0.2767, 0.9922], ["Si", 0.7692, 0.9748, 0.0113], ["Si", 0.4924, 0.7602, 0.0038], ["Si", 0.769, 0.4748, 0.0017], ["O", 0.3604, 0.2077, 0.6164], ["Hf", 0.5269, 0.8601, 0.741], ["O", 0.8088, 0.8209, 0.4923], ["N", 0.9038, 0.7458, 0.695], ["Hf", 0.8964, 0.8211, 0.8599], ["O", 0.9337, 0.0203, 0.7105], ["O", 0.2263, 0.9582, 0.6615], ["O", 0.9756, 0.4375, 0.727], ["O", 0.7968, 0.4006, 0.5781], ["O", 0.561, 0.393, 0.783], ["O", 0.1222, 0.5625, 0.8796], ["Hf", 0.5409, 0.2348, 0.7491], ["O", 0.3722, 0.1929, 0.876], ["Hf", 0.9038, 0.2921, 0.7634], ["Hf", 0.1903, 0.2246, 0.8062], ["O", 0.4895, 0.96, 0.8938], ["Hf", 0.4199, 0.0445, 0.8347], ["Hf", 0.3967, 0.0893, 0.5551], ["O", 0.9027, 0.3598, 0.8898], ["O", 0.9081, 0.1633, 0.8138], ["O", 0.2441, 0.0022, 0.81], ["Al", 0.3981, 0.8561, 0.9287], ["Hf", 0.5, 0.7834, 0.5207], ["Hf", 0.8391, 0.9135, 0.5494], ["O", 0.0896, 0.8327, 0.862], ["O", 0.6655, 0.2758, 0.6291], ["Hf", 0.9585, 0.6683, 0.6311], ["N", 0.7982, 0.6048, 0.7602], ["Hf", 0.3746, 0.0743, 0.6633], ["O", 0.059, 0.3005, 0.566], ["O", 0.7034, 0.9537, 0.7464], ["O", 0.9642, 0.4824, 0.5044], ["O", 0.3155, 0.4651, 0.7387], ["N", 0.236, 0.0028, 0.9428], ["Hf", 0.9562, 0.1719, 0.892], ["Al", 0.4114, 0.5682, 0.6046], ["O", 0.3691, 0.2257, 0.7892], ["O", 0.4597, 0.4651, 0.5009], ["N", 0.6038, 0.6637, 0.4798], ["O", 0.4724, 0.7074, 0.5835], ["O", 0.5141, 0.2565, 0.558], ["Hf", 0.0919, 0.1246, 0.5407], ["O", 0.4709, 0.0321, 0.7217], ["N", 0.0525, 0.2112, 0.9508], ["N", 0.5759, 0.1379, 0.8148], ["O", 0.7192, 0.9651, 0.643], ["Hf", 0.9772, 0.6204, 0.7439], ["O", 0.9566, 0.8475, 0.7907], ["O", 0.1766, 0.3507, 0.6529], ["O", 0.3684, 0.7724, 0.7224], ["Hf", 0.7247, 0.3428, 0.9235], ["O", 0.2272, 0.0153, 0.5683], ["O", 0.655, 0.8478, 0.5591], ["Hf", 0.676, 0.661, 0.9097], ["Al", 0.4996, 0.2947, 0.6281], ["O", 0.7567, 0.9374, 0.8426], ["Al", 0.964, 0.8738, 0.7306], ["N", 0.7021, 0.5218, 0.952], ["O", 0.2084, 0.5472, 0.9629], ["O", 0.7586, 0.8259, 0.9135], ["N", 0.7402, 0.207, 0.7401], ["O", 0.3063, 0.457, 0.5774], ["O", 0.8845, 0.7702, 0.5883], ["Hf", 0.4451, 0.5776, 0.7175], ["O", 0.5636, 0.6515, 0.8561], ["N", 0.4719, 0.9739, 0.5083], ["O", 0.3855, 0.8722, 0.9896], ["Al", 0.1585, 0.4039, 0.5988], ["O", 0.9619, 0.9851, 0.9], ["O", 0.8745, 0.8788, 0.9944], ["O", 0.1228, 0.8223, 0.7348], ["Hf", 0.4757, 0.3339, 0.8439], ["Hf", 0.7676, 0.0565, 0.6947], ["Al", 0.4585, 0.7109, 0.8173], ["Hf", 0.7234, 0.648, 0.7019], ["O", 0.1211, 0.7772, 0.6238], ["N", 0.3349, 0.3253, 0.9718], ["O", 0.8428, 0.4125, 0.806], ["O", 0.034, 0.5157, 0.5974], ["O", 0.4696, 0.8748, 0.8067], ["N", 0.0491, 0.7631, 0.9461], ["Hf", 0.6768, 0.9933, 0.906], ["Hf", 0.7034, 0.2412, 0.5562], ["O", 0.5931, 0.7748, 0.6831], ["O", 0.2961, 0.6897, 0.8155], ["O", 0.0986, 0.2423, 0.7482], ["N", 0.8461, 0.3469, 0.9813], ["O", 0.3284, 0.7512, 0.4998], ["O", 0.6857, 0.0208, 0.9692], ["Hf", 0.1665, 0.8271, 0.8029], ["O", 0.7954, 0.5615, 0.6462], ["O", 0.7634, 0.1571, 0.8952], ["O", 0.2873, 0.7609, 0.9085], ["O", 0.1322, 0.6269, 0.4717], ["Al", 0.2155, 0.5401, 0.8296], ["N", 0.2927, 0.2321, 0.5173], ["Hf", 0.6833, 0.5434, 0.808], ["O", 0.5294, 0.752, 0.9487], ["Al", 0.1695, 0.6575, 0.925], ["O", 0.0035, 0.0081, 0.5894], ["O", 0.6272, 0.1348, 0.4708], ["O", 0.7866, 0.286, 0.4993], ["Al", 0.3892, 0.3613, 0.5354], ["O", 0.3536, 0.4593, 0.8442], ["O", 0.5981, 0.5074, 0.6921], ["Al", 0.1355, 0.9379, 0.6107], ["Hf", 0.96, 0.4981, 0.8526], ["O", 0.573, 0.2594, 0.9491], ["O", 0.4731, 0.2501, 0.6869], ["O", 0.1192, 0.5974, 0.6934], ["Al", 0.6975, 0.4414, 0.6262], ["O", 0.5303, 0.4563, 0.612], ["N", 0.5507, 0.6634, 0.7674], ["O", 0.6327, 0.4103, 0.8672], ["O", 0.9661, 0.0003, 0.5068], ["Al", 0.1034, 0.9041, 0.9176], ["Hf", 0.7451, 0.0742, 0.7997], ["Hf", 0.2233, 0.7541, 0.6808], ["O", 0.0789, 0.6222, 0.7996], ["N", 0.4603, 0.9866, 0.6148], ["Al", 0.9465, 0.426, 0.5568], ["O", 0.1258, 0.396, 0.8161], ["Hf", 0.2325, 0.1941, 0.9298], ["Hf", 0.5871, 0.8578, 0.6194], ["N", 0.1182, 0.129, 0.4726], ["Hf", 0.1582, 0.407, 0.712], ["O", 0.1323, 0.1826, 0.8684], ["O", 0.7654, 0.0806, 0.5617], ["O", 0.3514, 0.6189, 0.657], ["N", 0.8271, 0.6338, 0.8601]]}, "structure_after_r2scan": {"lattice_angstrom": [[10.88, 0.0, 0.0], [0.0, 10.88, 0.0], [0.0, 0.0, 29.936]], "sites_fractional": [["Si", 0.0145, 0.026, 0.4516], ["Si", 0.2385, 0.2264, 0.4591], ["Si", 0.0222, 0.5312, 0.4561], ["Si", 0.2412, 0.723, 0.4542], ["Si", 0.5225, 0.0299, 0.4551], ["Si", 0.7315, 0.2379, 0.4513], ["Si", 0.5235, 0.5387, 0.4566], ["Si", 0.7331, 0.7443, 0.4542], ["Si", 0.1316, 0.379, 0.4146], ["Si", 0.3777, 0.1297, 0.4096], ["Si", 0.128, 0.8745, 0.4129], ["Si", 0.3771, 0.6222, 0.4065], ["Si", 0.6274, 0.3892, 0.4108], ["Si", 0.8727, 0.1286, 0.407], ["Si", 0.6256, 0.8817, 0.4089], ["Si", 0.8743, 0.6286, 0.4105], ["Si", 0.0049, 0.2562, 0.365], ["Si", 0.2515, 0.9999, 0.3649], ["Si", 0.001, 0.7535, 0.3648], ["Si", 0.2498, 0.4967, 0.3635], ["Si", 0.5022, 0.2577, 0.3646], ["Si", 0.7503, 0.0015, 0.3623], ["Si", 0.5006, 0.7538, 0.3634], ["Si", 0.7547, 0.5028, 0.3633], ["Si", 0.125, 0.125, 0.318], ["Si", 0.375, 0.375, 0.318], ["Si", 0.125, 0.625, 0.318], ["Si", 0.375, 0.875, 0.318], ["Si", 0.625, 0.125, 0.318], ["Si", 0.875, 0.375, 0.318], ["Si", 0.625, 0.625, 0.318], ["Si", 0.875, 0.875, 0.318], ["Si", 0.0, 0.0, 0.2726], ["Si", 0.25, 0.25, 0.2726], ["Si", 0.0, 0.5, 0.2726], ["Si", 0.25, 0.75, 0.2726], ["Si", 0.5, 0.0, 0.2726], ["Si", 0.75, 0.25, 0.2726], ["Si", 0.5, 0.5, 0.2726], ["Si", 0.75, 0.75, 0.2726], ["Si", 0.125, 0.375, 0.2271], ["Si", 0.375, 0.125, 0.2271], ["Si", 0.125, 0.875, 0.2271], ["Si", 0.375, 0.625, 0.2271], ["Si", 0.625, 0.375, 0.2271], ["Si", 0.875, 0.125, 0.2271], ["Si", 0.625, 0.875, 0.2271], ["Si", 0.875, 0.625, 0.2271], ["Si", 0.0, 0.25, 0.1817], ["Si", 0.25, 0.0, 0.1817], ["Si", 0.0, 0.75, 0.1817], ["Si", 0.25, 0.5, 0.1817], ["Si", 0.5, 0.25, 0.1817], ["Si", 0.75, 0.0, 0.1817], ["Si", 0.5, 0.75, 0.1817], ["Si", 0.75, 0.5, 0.1817], ["Si", 0.125, 0.125, 0.1363], ["Si", 0.375, 0.375, 0.1363], ["Si", 0.125, 0.625, 0.1363], ["Si", 0.375, 0.875, 0.1363], ["Si", 0.625, 0.125, 0.1363], ["Si", 0.875, 0.375, 0.1363], ["Si", 0.625, 0.625, 0.1363], ["Si", 0.875, 0.875, 0.1363], ["Si", 0.0016, 0.0004, 0.0906], ["Si", 0.2502, 0.247, 0.0889], ["Si", 0.0023, 0.5003, 0.0901], ["Si", 0.2522, 0.7434, 0.0881], ["Si", 0.4988, 0.9993, 0.0909], ["Si", 0.7455, 0.2506, 0.0898], ["Si", 0.4996, 0.5017, 0.0919], ["Si", 0.7564, 0.7397, 0.0915], ["Si", 0.1172, 0.3685, 0.0443], ["Si", 0.382, 0.126, 0.0413], ["Si", 0.1224, 0.8712, 0.044], ["Si", 0.3747, 0.6066, 0.0411], ["Si", 0.6144, 0.3783, 0.0451], ["Si", 0.8757, 0.1259, 0.0456], ["Si", 0.6238, 0.8622, 0.0507], ["Si", 0.8824, 0.6234, 0.0415], ["Si", 0.9734, 0.2658, 0.9963], ["Si", 0.2667, 0.979, 0.0003], ["Si", 0.9777, 0.7774, 0.9949], ["Si", 0.2632, 0.455, 0.9966], ["Si", 0.477, 0.2742, 0.9928], ["Si", 0.7626, 0.9737, 0.0096], ["Si", 0.4874, 0.76, 0.002], ["Si", 0.7657, 0.4771, 0.0017], ["O", 0.3555, 0.2156, 0.6145], ["Hf", 0.5323, 0.8721, 0.7362], ["O", 0.8108, 0.8218, 0.4912], ["N", 0.9027, 0.7533, 0.6926], ["Hf", 0.8937, 0.8209, 0.8605], ["O", 0.9387, 0.0303, 0.7106], ["O", 0.2266, 0.9647, 0.6576], ["O", 0.9789, 0.4471, 0.7266], ["O", 0.7931, 0.4084, 0.5784], ["O", 0.5554, 0.3988, 0.782], ["O", 0.1183, 0.5658, 0.8752], ["Hf", 0.5388, 0.2414, 0.7453], ["O", 0.3694, 0.197, 0.8727], ["Hf", 0.9231, 0.3071, 0.7686], ["Hf", 0.2058, 0.2699, 0.8108], ["O", 0.4813, 0.9602, 0.8915], ["Hf", 0.417, 0.0464, 0.8317], ["Hf", 0.394, 0.0948, 0.5522], ["O", 0.8939, 0.3541, 0.8923], ["O", 0.9091, 0.1663, 0.8149], ["O", 0.2555, 0.9807, 0.8104], ["Al", 0.3858, 0.8669, 0.9285], ["Hf", 0.5001, 0.7894, 0.5172], ["Hf", 0.8383, 0.9211, 0.547], ["O", 0.0854, 0.8249, 0.8578], ["O", 0.6609, 0.2843, 0.6288], ["Hf", 0.9584, 0.6756, 0.6286], ["N", 0.8027, 0.6077, 0.7578], ["Hf", 0.372, 0.0838, 0.6608], ["O", 0.0534, 0.3086, 0.5622], ["O", 0.7073, 0.9621, 0.7443], ["O", 0.9567, 0.4893, 0.5017], ["O", 0.3201, 0.4791, 0.7322], ["N", 0.2391, 0.0041, 0.942], ["Hf", 0.9582, 0.166, 0.8901], ["Al", 0.4089, 0.5768, 0.5998], ["O", 0.375, 0.2136, 0.785], ["O", 0.4606, 0.4704, 0.4997], ["N", 0.6039, 0.6674, 0.4771], ["O", 0.473, 0.7154, 0.5798], ["O", 0.5116, 0.2617, 0.5566], ["Hf", 0.089, 0.1315, 0.5381], ["O", 0.4755, 0.0427, 0.7182], ["N", 0.0527, 0.2121, 0.9493], ["N", 0.5786, 0.1522, 0.8177], ["O", 0.712, 0.9752, 0.6446], ["Hf", 0.9805, 0.633, 0.7422], ["O", 0.9592, 0.8309, 0.7863], ["O", 0.1698, 0.3605, 0.6485], ["O", 0.3706, 0.7816, 0.7192], ["Hf", 0.7205, 0.3376, 0.9259], ["O", 0.2249, 0.0212, 0.5651], ["O", 0.6534, 0.861, 0.5561], ["Hf", 0.668, 0.6591, 0.9083], ["Al", 0.4952, 0.3026, 0.6251], ["O", 0.7655, 0.946, 0.841], ["Al", 0.965, 0.8811, 0.728], ["N", 0.6994, 0.523, 0.951], ["O", 0.204, 0.5396, 0.9584], ["O", 0.7497, 0.8257, 0.9105], ["N", 0.741, 0.2144, 0.7409], ["O", 0.302, 0.4652, 0.5739], ["O", 0.8795, 0.7803, 0.5877], ["Hf", 0.4502, 0.5898, 0.7113], ["O", 0.5603, 0.6467, 0.8526], ["N", 0.4666, 0.9797, 0.5058], ["O", 0.3838, 0.8752, 0.9895], ["Al", 0.1531, 0.4126, 0.5943], ["O", 0.9744, 0.9831, 0.898], ["O", 0.8682, 0.8806, 0.9909], ["O", 0.1246, 0.8319, 0.7305], ["Hf", 0.4854, 0.325, 0.8408], ["Hf", 0.7736, 0.0707, 0.6939], ["Al", 0.4722, 0.7232, 0.8126], ["Hf", 0.7268, 0.6571, 0.7005], ["O", 0.1196, 0.7856, 0.6204], ["N", 0.3348, 0.3269, 0.971], ["O", 0.8258, 0.4159, 0.8079], ["O", 0.0303, 0.5249, 0.5934], ["O", 0.491, 0.885, 0.8028], ["N", 0.0312, 0.7574, 0.9416], ["Hf", 0.6701, 0.9936, 0.9039], ["Hf", 0.7018, 0.2496, 0.5567], ["O", 0.5917, 0.7777, 0.6791], ["O", 0.3125, 0.6976, 0.8186], ["O", 0.1241, 0.267, 0.7492], ["N", 0.8446, 0.3495, 0.9814], ["O", 0.3292, 0.7536, 0.4971], ["O", 0.6773, 0.0151, 0.9669], ["Hf", 0.1661, 0.8227, 0.7993], ["O", 0.797, 0.5704, 0.6444], ["O", 0.7659, 0.1536, 0.8971], ["O", 0.2629, 0.7756, 0.9118], ["O", 0.1311, 0.6296, 0.4706], ["Al", 0.2194, 0.561, 0.8282], ["N", 0.2896, 0.2379, 0.5152], ["Hf", 0.6869, 0.5499, 0.8054], ["O", 0.5175, 0.7507, 0.9459], ["Al", 0.1564, 0.6539, 0.9243], ["O", 0.0023, 0.0157, 0.5871], ["O", 0.6262, 0.1371, 0.4686], ["O", 0.7816, 0.292, 0.499], ["Al", 0.3869, 0.3668, 0.5331], ["O", 0.3078, 0.4219, 0.8307], ["O", 0.6043, 0.5117, 0.6866], ["Al", 0.1345, 0.9452, 0.6074], ["Hf", 0.947, 0.49, 0.8566], ["O", 0.5681, 0.2509, 0.9493], ["O", 0.4694, 0.2617, 0.6843], ["O", 0.1151, 0.6089, 0.6882], ["Al", 0.6907, 0.4515, 0.6281], ["O", 0.5251, 0.464, 0.6089], ["N", 0.5582, 0.6707, 0.762], ["O", 0.6232, 0.4072, 0.8698], ["O", 0.9659, 0.005, 0.5045], ["Al", 0.1148, 0.8919, 0.9146], ["Hf", 0.7449, 0.0872, 0.7985], ["Hf", 0.2238, 0.7645, 0.6771], ["O", 0.1107, 0.625, 0.7899], ["N", 0.4592, 0.9968, 0.6124], ["Al", 0.939, 0.4336, 0.5541], ["O", 0.0576, 0.3885, 0.815], ["Hf", 0.2321, 0.1959, 0.9295], ["Hf", 0.5868, 0.8682, 0.6163], ["N", 0.1174, 0.1324, 0.47], ["Hf", 0.1601, 0.4206, 0.7072], ["O", 0.1359, 0.1931, 0.8665], ["O", 0.7658, 0.0893, 0.5611], ["O", 0.3513, 0.6304, 0.6523], ["N", 0.8183, 0.6362, 0.8574]]}, "definitions": "The barrier for holes is the channel's valence edge less the insulator's, and that for electrons is the insulator's conduction edge less the channel's. By our own rule, the glass's valence edge passes over one filled level for every 20 anions, which in oxides usually puts it 0.2 to 0.7 eV under the highest, and with nitrogen can put it further. Its conduction edge passes over up to as many empty levels that are spread over fewer than ten atoms.", "run_times": ["r²SCAN and HSE06 on the channel's crystal in our DFT code (8 atoms): 26 s on 16 vCPUs (Intel Xeon).", "melt, quench and vibrations of the glass with PET-MAD, 6 runs (107 atoms): 1,385 to 3,462 s each on 4 vCPUs (AMD EPYC, Intel Xeon).", "r²SCAN relaxation of the glass in our DFT code, 6 runs (107 atoms): 176 to 462 s each on 16 vCPUs (AMD EPYC, Intel Xeon).", "levels of the glass in our DFT code, once with HSE06 and twice with dielectric-dependent PBE0, 6 runs (107 atoms): 370 to 725 s each on 16 vCPUs (AMD EPYC, Intel Xeon).", "melt and quench of the insulator on the channel with PET-MAD, 10 runs (218 atoms): 1,037 to 1,689 s each on 16 vCPUs (AMD EPYC).", "r²SCAN relaxation of the stack in our DFT code, 10 runs (218 atoms): 164 to 442 s each on 16 vCPUs (Intel Xeon)."]}